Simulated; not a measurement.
{"formula": "Cu6CrO8", "space_group": "Pm-3", "property": "lattice thermal conductivity", "of": {"temperature_K": 300}, "method": {"name": "the phonons' Boltzmann equation with three-phonon, four-phonon and isotope scattering but none by spins, and wave-like tunnelling between branches, on forces from r²SCAN+U", "program": "The DFT code, phono3py 4.13 and FourPhonon 1.3, with our own scripts for the force constants and the isotopes' scattering", "known_error": "In our test of r²SCAN near 300 K on 44 crystals that are bonded in three dimensions, it lay typically 13% above single crystals' measured values and 50% above polycrystals', and one in ten was off by a factor of 2. None of those was a metal or a magnet, or held hydrogen. Our tests used an earlier version of our scripts."}, "notes": ["The conductivity is a mean over directions, for the perfect lattice as it is at 0 K, whether or not that survives to this temperature.", "The force constants were fitted to the forces in 26 randomly displaced supercells, with Born charges found by perturbation theory with PBEsol+U, on the crystal as relaxed in that, with a U of 2.8 eV on Cr and 7 eV on Cu.", "The strongest bonds set the cubic forces' share, which says little of a loosely held atom.", "The carriers' medians are weighted by the heat that each mode carries, and that of the free path needn't be the product of the other two. These medians follow whichever modes still carry the heat, so more scattering can raise them.", "Branches are counted from the lowest at each wavevector.", "The phonons' mesh has 729 wavevectors, and a listed mode's share of the heat is that of all its equivalent wavevectors together. The modes nearest Γ also stand for the longer waves that the mesh misses, so their shares, and those of the lowest frequencies, depend on the mesh.", "Tunnelling between branches is in the conductivity, and is left out of the shares of the heat and of the medians.", "The crystal is taken as perfectly ordered, and any mixing of its elements on one kind of site, as in a solid solution, would usually lower the conductivity, and greatly if their masses differ widely.", "The heat capacity and the diffusivity too are the vibrations' alone.", "Wavevectors q are in the reciprocal axes of the conventional cell.", "The remaining notes are on the crystal's structure and ground state.", "r²SCAN binds monovalent Cu in oxides too weakly against divalent Cu and the metal, by about 0.1 eV for each Cu atom in our test against measurement. So it makes Cu₂O unstable against CuO and Cu, though the real one is stable.", "r²SCAN+U can choose the wrong magnetic order, or give one to a crystal that really has none."], "caution": "Some of these results are doubtful; see the notes after them.", "values": {"conductivity_W_per_m_K": 15, "isotopically_pure_conductivity_W_per_m_K": 15, "conductivity_in_100_nm_grains_W_per_m_K": 8.7, "frequency_below_which_heat_is_carried_in_100_nm_grains_cm-1": {"50%": 88, "90%": 221}, "percent_of_heat_by_the_lowest_three_branches_in_100_nm_grains": 71, "lattice_thermal_diffusivity_mm2_per_s": 4.8, "isochoric_heat_capacity_MJ_per_m3_K": 3.09, "heat_carriers": {"median_free_path_nm": 72, "median_speed_km_per_s": 4.3, "median_lifetime_ps": 15, "percent_of_heat_capacity_that_carries_half_the_heat": 0.93}, "frequency_below_which_heat_is_carried_cm-1": {"50%": 64, "90%": 163}, "percent_of_heat_by_frequency_cm-1": {"0 to 25": 7, "25 to 50": 10, "50 to 75": 44, "75 to 100": 14, "100 to 125": 8, "125 to 150": 5, "150 to 175": 2, "175 to 200": 2, "200 to 225": 2, "225 to 250": 1, "over 250": 5}, "percent_of_heat_by_branch": {"1": 28, "2": 32, "3": 22, "4": 3, "5": 2, "6": 2, "7 to 45": 11}, "modes_that_carry_the_most_heat": [{"branch": 3, "at": "q = (1/9, 0, 0)", "equivalent_wavevectors": 6, "frequency_cm-1": 50, "speed_km_per_s": 7.0, "lifetime_ps": 44, "percent_of_heat": 6.2}, {"branch": 3, "at": "q = (1/9, 1/9, 0)", "equivalent_wavevectors": 12, "frequency_cm-1": 58, "speed_km_per_s": 5.8, "lifetime_ps": 32, "percent_of_heat": 5.3}, {"branch": 2, "at": "q = (1/9, 1/9, 0)", "equivalent_wavevectors": 12, "frequency_cm-1": 44, "speed_km_per_s": 4.3, "lifetime_ps": 49, "percent_of_heat": 4.5}, {"branch": 2, "at": "q = (2/9, 1/9, 0)", "equivalent_wavevectors": 12, "frequency_cm-1": 53, "speed_km_per_s": 5.9, "lifetime_ps": 28, "percent_of_heat": 3.7}, {"branch": 1, "at": "q = (4/9, 1/9, 1/9)", "equivalent_wavevectors": 24, "frequency_cm-1": 66, "speed_km_per_s": 5.5, "lifetime_ps": 15, "percent_of_heat": 3.1}, {"branch": 1, "at": "q = (2/9, 1/9, 1/9)", "equivalent_wavevectors": 24, "frequency_cm-1": 51, "speed_km_per_s": 4.0, "lifetime_ps": 24, "percent_of_heat": 2.8}, {"branch": 2, "at": "q = (2/9, 1/9, 1/9)", "equivalent_wavevectors": 24, "frequency_cm-1": 58, "speed_km_per_s": 4.3, "lifetime_ps": 20, "percent_of_heat": 2.7}, {"branch": 2, "at": "q = (1/9, 0, 0)", "equivalent_wavevectors": 6, "frequency_cm-1": 14, "speed_km_per_s": 2.1, "lifetime_ps": 210, "percent_of_heat": 2.6}], "heat_capacity_weighted_anharmonic_linewidth_percent_of_frequency": 2.6, "cubic_forces_at_classical_thermal_displacements_percent_of_harmonic": 17, "four_phonon_percent_of_heat_carrying_phonons_scattering": 6, "tunnelling_percent_of_conductivity": 5}, "structure": {"cell": {"a": 5.391}, "sites": [["Cu", "6f", 0.2523, 0, 0.5], ["Cr", "1a", 0, 0, 0], ["O", "8i", 0.2269, 0.2269, 0.2269]], "relaxed_in": "r²SCAN+U (U = 1 eV on Cr)", "starting_structure": "a calculated one from the Alexandria database"}, "ground_state": {"method": "r²SCAN+U", "program": "dft", "energy_above_hull_meV_per_atom": 141, "magnetic_order": "antiferromagnetic"}, "notes_on_the_results": {"notes": ["Those differ slightly, which adds to the error of any difference between the runs, and can by itself fail a check.", "The Born charges and ε∞ were averaged over the lattice's symmetry, which moved the charges by up to 10% of the largest one.", "The isotopes' scattering is by Tamura's formula, with each atom's density of modes from our own sum over 22,222 wavevectors, in place of phono3py's widths.", "The forces are those of the antiferromagnetic state that was calculated, at 0 K. Its spins or orbitals then have less symmetry than the crystal, so the fit averages the force constants over their domains, and misses the harmonic forces by 3.6%. Heat that the spins carry is left out, and so is their scattering of phonons. That scattering would lower the lattice's part, above all where the spins are disordered. In our test at 300 K, MnF₂, MnO and MnTe, and NiO and Fe₂O₃ with a U, came out at 0.7 to 1.4 times their measured conductivities, but Cr₂O₃ at 3.4 times.", "The conductivity would be 7% higher without four-phonon scattering, and unchanged in the relaxation-time approximation.", "Our own correction for the longest sound waves, which phono3py's mesh samples poorly, gives 10% of the conductivity.", "The grains' walls are taken to scatter every phonon. The conductivity in grains includes 0.67 W/(m K) of tunnelling, which was calculated again with the walls' scattering added to the modes' widths.", "Tunnelling isn't calculated again for the mean values without four-phonon scattering and with one isotope of each element, but is held at 0.73 W/(m K).", "By the fitted force constants, the lowest optical mode at Γ is 123 cm⁻¹, with 65% of its kinetic energy on Cu and 35% on O; and the lowest mode of the waves that double the cell, at X, is 39 cm⁻¹, moving the atoms mostly across the wavevector, with 60% of its kinetic energy on Cu, 27% on O and 13% on Cr. Under 40 cm⁻¹ the fit can be off by tens of cm⁻¹, and can hide a weak instability. A mode can be low because its atoms are heavy, so these shares needn't show which atom is held most loosely.", "A separate calculation of its harmonic spectrum, by frozen waves, found no imaginary mode at its own wavevectors.", "The remaining notes are on the crystal's structure and ground state.", "In its magnetic order, a distortion strains the crystal by up to 2.5% and shifts atoms by up to 0.09 Å, which is averaged out in the structure that is given.", "The crystal has moments on Cu, which has no U, and in our tests on such compounds so narrow a gap in r²SCAN+U was typically a seventh of HSE06's."]}, "run_times": {"this_property": ["Drawing of randomly displaced supercells: 1 s on 4 vCPUs (AMD EPYC).", "r²SCAN+U single point, 30 runs (spin-polarised): from 3.4 min (120 atoms, 16 k-points) to 19 min (150 atoms, 36 k-points) on 16 vCPUs (AMD EPYC), summing to 3.4 h.", "r²SCAN+U single point, 2 runs (spin-polarised): 28 min (120 atoms, 3×3×3 k-mesh) and 1.9 h (150 atoms, 24 k-points) on 32 vCPUs (AMD EPYC).", "PBEsol+U single point, 2 runs (30 atoms, 3×3×3 k-mesh, spin-polarised): 19 to 32 s each on 4 vCPUs (AMD EPYC).", "PBEsol+U single point, 2 runs (30 atoms, spin-polarised): 36 s (128 k-points) and 41 s (5×5×5 k-mesh) on 16 vCPUs (AMD EPYC).", "PBEsol+U search for the lowest filling of the orbitals (30 atoms, 2×2×2 k-mesh, spin-polarised, light settings): 27 s on 4 vCPUs (AMD EPYC).", "PBEsol+U relaxation (30 atoms, 4×4×4 k-mesh, spin-polarised, 6 steps): 36 s on 16 vCPUs (AMD EPYC).", "PBEsol+U single point with band energies, 3 runs (30 atoms, 5×5×5 k-mesh, spin-polarised): from 35 s (bands at 15 k-points) to 75 s (bands at 81 k-points) on 16 vCPUs (AMD EPYC), summing to 2.8 min.", "PBEsol+U DFPT permittivity and Born charges with their ground state (30 atoms, 4×4×4 k-mesh, further k-points of its own for the field's response, spin-polarised): 3.7 min on 16 vCPUs (AMD EPYC).", "phono3py and FourPhonon, phonon Boltzmann transport with three-phonon scattering and randomly sampled four-phonon processes, after a fit of force constants to given forces (15 atoms, 729 three-phonon q-points): 3.2 min on 16 vCPUs (AMD EPYC).", "Together these used 133 vCPU-hours."]}}